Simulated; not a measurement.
{"formula": "YSc(BO3)2", "space_group": "R-3", "property": "band gap under pressure", "method": {"name": "r²SCAN, from cells of slightly less and more volume with the shape and atoms relaxed, at 0 K", "program": "dft", "known_error": "In our tests of r²SCAN on nine mostly stiff crystals without moments, the gap's dE/d ln V was on average 1.0 eV from the measured one and its dE/dP 7 meV per GPa, though a soft crystal's error per GPa can be many times that."}, "notes": ["The remaining notes are on the crystal's structure and ground state.", "The gap in r²SCAN is typically 20 to 30% too narrow, by our tests."], "values": {"gap_slope_with_pressure_meV_per_GPa": 29.7, "gap_slope_with_log_volume_eV": -4.6, "least_direct_gap_slope_with_log_volume_eV": -4.6, "hydrostatic_bulk_modulus_GPa": 155}, "structure": {"cell": {"a": 4.869, "c": 15.94}, "sites": [["Y", "3a", 0, 0, 0], ["Sc", "3b", 0, 0, 0.5], ["B", "6c", 0, 0, 0.245], ["O", "18f", 0.0194, 0.292, 0.2463]], "relaxed_in": "r²SCAN", "starting_structure": "a calculated one from the Materials Project"}, "ground_state": {"method": "r²SCAN", "program": "dft", "energy_above_hull_meV_per_atom": 11, "band_gap_eV": 5.16, "magnetic_order": "none"}, "notes_on_the_results": {"notes": ["With 2% less and more volume (steps of 0.02 in ln V), and the shape and atoms relaxed, the pressure changes by +3.23 and −2.97 GPa, which is a bulk modulus of 155 GPa. Each 1% of volume changes a by 0.21% and c by 0.58%.", "The r²SCAN gap changes by +90 meV when squeezed and by −94 meV when stretched, so dE/d ln V is −4.60 eV and dE/dP is 29.7 meV per GPa.", "The gap stays direct, so the least direct gap has nearly the same slope."]}, "run_times": {"this_property": ["r²SCAN relaxation in a fixed cell, 3 runs (10 atoms, 432 k-points): from 10 s (1 step) to 17 s (4 steps) on 4 vCPUs (Intel Xeon), summing to 43 s.", "r²SCAN relaxation in a fixed cell, 2 runs (10 atoms, 432 k-points): 7 s (1 step) and 8 s (2 steps) on 16 vCPUs (AMD EPYC).", "r²SCAN single point with band energies, 3 runs (10 atoms, 98 k-points, bands at 50 k-points): 8 to 10 s each on 4 vCPUs (AMD EPYC), summing to 28 s.", "Together these used 8.7 vCPU-minutes."]}}